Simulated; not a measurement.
{"subject": "a clean grain boundary", "material": "Ir (fcc)", "boundary": "Σ33 (441)[1-10] symmetric tilt boundary", "method": "Plane-wave PAW DFT in our DFT code, at 0 K, without vibrations or spin–orbit coupling. The cell is a periodic bicrystal of 82 atoms, with two equivalent boundaries about 14 Å apart. r²SCAN relaxed its atoms (to 0.01 eV/Å, from a shaken start in place of the program's test for saddles) and its third vector, with the other two held at r²SCAN's bulk lattice. The boundary's energy is the bicrystal's excess over the perfect crystal, on the same k-points in the plane. The work of separation is the energy to part one boundary into two faces in the same repeat, so it has no plastic work and no larger reconstruction. The faces are as the cut leaves them, and may keep part of the boundary. r²SCAN relaxed the faces on a coarser mesh, and their energy is on the bicrystal's. The values in PBEsol and RPBE are single points on r²SCAN's structures, scaled evenly to each method's own bulk volume. The bicrystal's mesh has 88 k-points, a Gaussian smearing of 0.15 eV is extrapolated to none, and the smooth cutoff's middle is 570 eV in r²SCAN, 450 eV in PBEsol and 450 eV in RPBE. The search for lower electronic states was on for these energies.", "search": "Potentials only proposed the structures. 9,212 trials, many with annealing, varied the grains' slide and the boundary's number of atoms, in repeats of up to 2 coincidence cells. Most ran on the learned potential NEP89, and the learned potential PET-MAD ranked the best. The first two searches, which were independent, ended on the same energy. r²SCAN relaxed 4 candidates, and this is the lowest that ended soundly, or the simplest within 0.003 J/m² plus 0.7% of it. The cut is the weakest that the potential found among 63 flat and wavy ones, with the two weakest compared in r²SCAN.", "lab_check": "This sort missed its lab check, of clean boundaries in metals. The median of three of our higher-energy boundaries stood for a polycrystal. The energies were measured hot, and ours are at 0 K. Works of separation are unchecked.", "our_tests": "These are of samples from all our crystals. Of 62 boundaries searched again, about three times as long and from other seeds, 4 fell by 3 to 5% in energy and no other by over 1%. In 30, grains 1.7 times as thick changed the energy by 1.3% on average (at most 6.5%), and the excess volume by 0.03 Å (10% of its mean). Relaxing 13 again, with no symmetry and the program's own tolerances and test for saddles, left 12 within 0.5%, while one grain of the other transformed. On six, VASP's r²SCAN was within 3% of our DFT code's in the work of separation, and in the energy within 4%, or 0.003 J/m² for a twin of 0.02.", "geometry": {"relation": "The upper grain is the lower one turned by 180° about the boundary's normal.", "disorientation_deg": 20.1, "lower_grain's_directions": {"x": "[1-10]", "y": "[11-8]"}, "r²SCAN_lattice_constants_A": [3.845, 3.845, 3.845], "in_series": ["symmetric tilt about [1-10], at 159.9° (the tilt angle, which is 0° on (001))"]}, "boundary_energy_J_m2": {"r²SCAN": 1.689, "PBEsol": 1.811, "RPBE": 1.529}, "r²SCAN_form": {"about": "A bond joins atoms within 3.28 Å. An atom is disturbed if its nearest shells, of twelve or more atoms, lie, as a root mean square, over a tenth of the shortest bond from their places in either grain. A hole's radius is the distance from its middle to the nearest nucleus. Counts are for one boundary.", "excess_volume_A3_per_A2": 0.33, "repeat_in_coincidence_cells": 1, "repeat's_area_A2": 42.5, "the_boundary's_plane_is": "a mirror", "disturbed_atoms_per_nm2": 56.5, "net_bonds_missing_per_nm2": 21.2, "bonds_cut_in_separation_per_nm2": 49.5, "shortest_distances_A": {"bicrystal": {"Ir–Ir": 2.48}, "bulk": {"Ir–Ir": 2.72}}, "roomiest_hole's_radius_A": {"bicrystal": 2.18, "bulk": 1.92}}, "r²SCAN_sites": {"about": "The 12 most disturbed of the boundary's unlike sites, and then the bulk's.", "columns": ["element", "height_over_the_boundary_A", "in_each_repeat", "bonds", "shortest_bond_A", "mean_bond_A", "voronoi_volume_A3", "bader_charge_e"], "rows": [["Ir", 2.19, 2, 10, 2.54, 2.66, 14.9, 0.0], ["Ir", 0.0, 1, 12, 2.72, 2.75, 15.0, -0.01], ["Ir", 0.0, 1, 12, 2.67, 2.78, 15.4, -0.04], ["Ir", 1.24, 2, 11, 2.48, 2.7, 14.6, 0.05], ["Ir", 1.67, 2, 10, 2.54, 2.7, 15.3, 0.0], ["Ir", 0.0, 1, 11, 2.66, 2.69, 14.2, 0.04], ["Ir", 4.43, 2, 11, 2.64, 2.69, 14.6, -0.02], ["Ir", 3.49, 2, 12, 2.65, 2.71, 14.0, -0.04], ["Ir", 2.32, 2, 12, 2.69, 2.73, 14.4, -0.02], ["Ir", 3.65, 2, 11, 2.63, 2.71, 14.9, 0.0], ["Ir", 1.94, 2, 12, 2.66, 2.75, 14.7, -0.05], ["Ir", 1.29, 2, 11, 2.59, 2.73, 15.0, 0.0], ["Ir", "bulk", null, 12, 2.72, 2.72, 14.2, 0.0]]}, "r²SCAN_other_forms": [{"repeat_in_coincidence_cells": 1, "boundary_energy_J_m2": 1.679, "excess_volume_A3_per_A2": 0.34}, {"repeat_in_coincidence_cells": 1, "boundary_energy_J_m2": 1.706, "excess_volume_A3_per_A2": 0.31}], "r²SCAN_structure": {"about": "The relaxed bicrystal, in Cartesian Å. One boundary lies at z = 14.05, and the other at about 0.", "cell": [[2.719, 0.0, 0.0], [0.0, 15.618, 0.0], [0.0, 0.0, 28.097]], "atoms": ["Ir 0.00 11.29 0.00", "Ir 1.36 3.85 0.00", "Ir 1.36 0.48 0.00", "Ir 1.36 6.71 0.00", "Ir 1.36 13.34 1.24", "Ir 0.00 8.76 1.29", "Ir 0.00 2.27 1.67", "Ir 0.00 5.06 1.94", "Ir 0.00 15.41 2.19", "Ir 1.36 10.88 2.32", "Ir 1.36 7.16 2.97", "Ir 0.00 13.00 3.49", "Ir 1.36 3.35 3.65", "Ir 0.00 9.25 4.01", "Ir 1.36 15.14 4.43", "Ir 0.00 5.49 4.62", "Ir 1.36 11.32 5.09", "Ir 0.00 1.67 5.29", "Ir 1.36 7.59 5.67", "Ir 0.00 13.46 6.10", "Ir 1.36 3.81 6.29", "Ir 0.00 9.69 6.73", "Ir 1.36 0.00 7.02", "Ir 0.00 5.93 7.32", "Ir 1.36 11.81 7.76", "Ir 0.00 2.16 7.95", "Ir 1.36 8.03 8.38", "Ir 0.00 13.95 8.76", "Ir 1.36 4.30 8.96", "Ir 0.00 10.12 9.43", "Ir 1.36 0.47 9.62", "Ir 0.00 6.37 10.04", "Ir 1.36 12.27 10.40", "Ir 0.00 2.61 10.56", "Ir 1.36 8.46 11.08", "Ir 1.36 4.74 11.72", "Ir 0.00 0.21 11.86", "Ir 0.00 10.56 12.11", "Ir 0.00 13.34 12.38", "Ir 0.00 6.86 12.75", "Ir 1.36 2.28 12.81", "Ir 1.36 8.91 14.05", "Ir 0.00 4.33 14.05", "Ir 1.36 11.77 14.05", "Ir 1.36 15.14 14.05", "Ir 1.36 2.28 15.29", "Ir 0.00 6.86 15.34", "Ir 0.00 13.34 15.71", "Ir 0.00 10.56 15.99", "Ir 0.00 0.21 16.24", "Ir 1.36 4.74 16.37", "Ir 1.36 8.46 17.01", "Ir 0.00 2.61 17.54", "Ir 1.36 12.27 17.70", "Ir 0.00 6.37 18.06", "Ir 1.36 0.47 18.48", "Ir 0.00 10.12 18.67", "Ir 1.36 4.30 19.14", "Ir 0.00 13.95 19.33", "Ir 1.36 8.03 19.72", "Ir 0.00 2.16 20.15", "Ir 1.36 11.81 20.34", "Ir 0.00 5.93 20.78", "Ir 1.36 0.00 21.07", "Ir 0.00 9.69 21.37", "Ir 1.36 3.81 21.80", "Ir 0.00 13.46 22.00", "Ir 1.36 7.59 22.43", "Ir 0.00 1.67 22.81", "Ir 1.36 11.32 23.00", "Ir 0.00 5.49 23.47", "Ir 1.36 15.14 23.67", "Ir 0.00 9.25 24.09", "Ir 1.36 3.35 24.45", "Ir 0.00 13.00 24.61", "Ir 1.36 7.16 25.13", "Ir 1.36 10.88 25.77", "Ir 0.00 15.41 25.91", "Ir 0.00 5.06 26.16", "Ir 0.00 2.27 26.43", "Ir 0.00 8.76 26.80", "Ir 1.36 13.34 26.86"]}, "run_times": ["search for the boundary's low forms, on the learned potential NEP89 (in LAMMPS) and the learned potential PET-MAD, 6 runs: 816 to 1,213 s each on 16 vCPUs (AMD EPYC, Intel Xeon).", "r²SCAN relaxation of the bulk, in our DFT code (1 atoms): 14 s on 16 vCPUs (AMD EPYC).", "r²SCAN relaxation of one form of the boundary, with single points of it and of the perfect crystal, in our DFT code, 4 runs (78 to 82 atoms): 425 to 566 s each on 16 vCPUs (AMD EPYC).", "r²SCAN single points of the bicrystal and the perfect crystal, in our DFT code (42 atoms): 1,995 s on 16 vCPUs (AMD EPYC).", "search for the weakest cut, on the learned potential PET-MAD (82 atoms): 109 s on 16 vCPUs (AMD EPYC).", "r²SCAN relaxation and single point of the cleaved cell, in our DFT code, 2 runs (82 atoms): 2,817 to 3,779 s each on 16 vCPUs (AMD EPYC).", "PBEsol relaxation of the bulk, in our DFT code (1 atoms): 16 s on 16 vCPUs (AMD EPYC).", "PBEsol single points of the bicrystal and the perfect crystal, in our DFT code (42 atoms): 494 s on 16 vCPUs (AMD EPYC).", "PBEsol single point of the cleaved cell, in our DFT code (82 atoms): 748 s on 16 vCPUs (AMD EPYC).", "RPBE relaxation of the bulk, in our DFT code (1 atoms): 12 s on 16 vCPUs (AMD EPYC).", "RPBE single points of the bicrystal and the perfect crystal, in our DFT code (42 atoms): 715 s on 16 vCPUs (AMD EPYC).", "RPBE single point of the cleaved cell, in our DFT code (82 atoms): 958 s on 16 vCPUs (AMD EPYC).", "r²SCAN single points of the bicrystal and the perfect crystal, in our DFT code, in which at least one calculation stopped for want of memory, 2 runs: 1,336 to 1,397 s each on 16 vCPUs (AMD EPYC).", "r²SCAN single points of the bicrystal and the perfect crystal, in our DFT code, 2 runs (78 to 80 atoms): 2,153 to 3,693 s each on 32 vCPUs (Intel Xeon)."]}